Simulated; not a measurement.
{"formula": "Sr3LaMnCrO8", "space_group": "Amm2", "property": "band gap", "method": {"name": "HSE06, without phonons or spin–orbit coupling", "program": "dft", "known_error": "In our tests on 44 magnetic insulators of 3d metals, HSE06 missed the measured gap, mostly an edge of absorption, by 0.7 eV on average, and was usually too wide."}, "notes": ["The least direct gap is taken within one spin.", "Excitations within a partly filled d shell can absorb light far below this gap.", "Coordinates of k are in the reciprocal axes of the conventional cell.", "The remaining notes are on the crystal's structure and ground state.", "r²SCAN+U can choose the wrong magnetic order, or give one to a crystal that really has none."], "structure": {"cell": {"a": 5.405, "b": 5.415, "c": 12.484}, "sites": [["Sr", "2a", 0, 0, 0], ["Sr", "2a", 0, 0, 0.2856], ["Sr", "2b", 0.5, 0, 0.4975], ["La", "2b", 0.5, 0, 0.7831], ["Mn", "2a", 0, 0, 0.6396], ["Cr", "2b", 0.5, 0, 0.1398], ["O", "2a", 0, 0, 0.4859], ["O", "2a", 0, 0, 0.8005], ["O", "2b", 0.5, 0, 0.3014], ["O", "2b", 0.5, 0, 0.9735], ["O", "8f", 0.2476, 0.2423, 0.6437]], "relaxed_in": "r²SCAN+U (U = 1.7 eV on Mn and 1 eV on Cr)", "starting_structure": "a calculated one from the Materials Project"}, "values": {"band_gap_eV": 2.7, "gap_type": "between opposite spins", "valence_top_at": "zone-boundary point k = (0.5, 0.5, 0.5)", "conduction_bottom_at": "zone-boundary point k = (0, 0, 1)", "least_direct_gap_eV": 3.6, "least_direct_gap_at": "zone-boundary point k = (0, 0, 1)", "sizes_of_the_largest_moments_within_atomic_spheres_μB": {"Mn": 2.55, "Cr": 2.38}}, "ground_state": {"method": "r²SCAN+U", "program": "dft", "energy_above_hull_meV_per_atom": 0, "band_gap_eV": 1.32, "magnetic_order": "ferrimagnetic"}, "notes_on_the_results": {"notes": ["The valence top is in the spin of the negative moments, and the conduction bottom in the other."]}, "run_times": {"this_property": ["HSE06 single point with band energies (14 atoms, 36 k-points, bands at 3 k-points, spin-polarised): 30 s on 16 vCPUs (AMD EPYC)."]}}